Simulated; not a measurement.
{"material": "amorphous SiO₂/largely crystalline HfO₂ with an oxide layer of 75% Pm and 25% Ce", "family": "dipole layers between amorphous silica and largely crystalline hafnia", "design": {"dopant": "Ce", "codopant": "Pm", "share": 75}, "added_cations_1e14_per_cm2": {"Ce": 1.81, "Pm": 5.44}, "method": "Learned potentials made this structure. NEP89 quenched the two films, and PET-MAD relaxed them, and then, with every mass set to 25 u, melted the middle of the stack at 5000 K, held it at 3200 K for 4.5 ps, cooled it to 1400 K in 9 ps and then to 100 K, and relaxed it. r²SCAN in our DFT code at 500 eV (PAW, Γ point, dipole correction) then relaxed it for up to 12 steps, towards 0.12 eV/Å. Atoms tagged 0 stayed where the potentials put them, and those tagged 2 moved as one body. The undoped stacks' and crystalline oxides' values were calculated beforehand in our DFT code, with the same PAW files. A threshold shift is the vacuum step of a blank, which is the same stack with a layer of HfO₂, less this stack's. The learned potential is poor for open 4f shells, so it melted La in place of Pm, and only the DFT relaxation tells the two apart. There Pm is trivalent, with its 4f electrons held in the core, so their levels are left out of the gap.", "check_against_measurements": "This method missed its check: for six elements, differences between mean shifts were 0.32 V off, where 0.25 was allowed and predicting no change gives 0.44. That supports a large change's direction, and not its size. The other quantities are unchecked. No measured shift was compared for Ce. No measured shift was compared for Pm.", "limits": "There is no silicon channel, gate metal or fixed charge, and the layer was put at the interface by hand. The potentials have no explicit long-range electrostatics. PET-MAD's energies favour large dipoles more than r²SCAN's do, so it probably exaggerates differences between layers. The slab's free faces can set its gap. The melt's height is fixed by an assumed volume for each oxide, which the added thickness mostly repeats.", "note": "This is one small glass. Its step scatters from glass to glass by 0.6 to 1.2 V, depending on the layer, so only the mean of many is a prediction. A state's shares are as our DFT code divides it among the atoms, and another division would give other shares.", "caution": "Some of these results are doubtful; see the notes after them.", "zero_of_the_shifts": "The blank only adds HfO₂ to HfO₂, which should shift nothing, yet its vacuum step lies 0.26 ± 0.05 V from that of the stack with no layer, for an unknown cause. So the zero of these shifts is unsure by about that much, and those from the blank were mostly more negative than the measured ones.", "threshold_shift_of_all_cells_V": {"mean": -0.546, "standard_error": 0.064, "cells": 127, "mean_from_the_stack_with_no_layer": -0.279}, "r2SCAN": {"vacuum_step_hafnia_less_silica_eV": -1.012, "slab_gap_eV": 1.29, "highest_filled_state_shares": {"O": 0.96, "Si": 0.02, "Hf": 0.01, "Ce": 0.0, "Pm": 0.02}, "lowest_empty_state_shares": {"O": 0.04, "Si": 0.0, "Hf": 0.0, "Ce": 0.96, "Pm": 0.0}, "threshold_shift_V": -0.133, "largest_force_left_eV_per_angstrom": 0.066, "dopants": {"Ce": {"effective_coordination_number": 4.99, "oxygen_bond_angstrom": 2.248, "share_of_its_oxygens_on_Si": 0.5, "share_of_its_oxygens_on_Hf": 0.25}, "Pm": {"effective_coordination_number": 5.92, "oxygen_bond_angstrom": 2.39, "share_of_its_oxygens_on_Si": 0.34, "share_of_its_oxygens_on_Hf": 0.59}}, "Si_O_Si_bridges": 42, "oxygens_on_one_Si": 12, "O_O_bonds": 0}, "structure_from_the_learned_potentials": {"cell_angstrom": [10.5, 10.5, 29.0], "elements": "O O O O O O O O O Si O O Si Si O Si Si Si O O O O O O O Si O O O O O Si O O O O O O O O O O Si Si Si O Si O O O Si O O O Si Si O O Si Si Si O Si O Si Si O O Si O Si Si O Hf O O Hf Hf Hf O O Hf Hf O O O O Hf O O O O Hf Hf Hf Hf Hf O O O O Hf Hf O O O Hf O Hf O O O Hf Hf O O Hf O O Hf O Hf O O O Hf Hf O O O O O O Hf O O O O O O O O O O Ce O O O Pm O O O O O O Pm O Pm Pm O O Pm Ce O Pm", "tags": "011011101101010001010010001001110010000111001101111111010001000001001111211122121221111211221111112221122222122211212222221212211111221222121111111111111111111111111", "positions_angstrom": [[2.528, 2.356, 7.725], [2.937, 8.04, 10.858], [9.077, 0.123, 10.675], [9.384, 2.866, 5.452], [2.592, 2.932, 11.974], [10.448, 2.026, 15.082], [7.979, 2.062, 12.222], [5.701, 1.542, 8.11], [4.148, 1.685, 10.205], [1.661, 7.668, 9.92], [9.777, 0.232, 5.722], [1.154, 6.212, 10.454], [1.121, 2.605, 8.499], [1.041, 2.531, 11.561], [4.651, 5.591, 5.182], [5.046, 5.304, 8.337], [5.757, 1.38, 6.497], [9.491, 9.322, 9.769], [10.267, 6.33, 7.538], [0.288, 3.977, 11.723], [6.161, 8.542, 7.84], [0.676, 4.146, 8.342], [10.205, 6.77, 14.98], [8.3, 8.687, 6.17], [2.06, 7.514, 8.323], [2.782, 2.344, 6.106], [4.5, 7.879, 13.213], [6.246, 7.569, 5.397], [6.214, 5.723, 7.305], [10.473, 8.731, 13.237], [0.521, 8.804, 10.08], [10.397, 5.411, 11.071], [2.756, 3.814, 5.418], [6.211, 10.37, 6.023], [6.843, 5.315, 11.789], [10.495, 1.789, 7.658], [9.468, 9.701, 8.176], [2.093, 6.323, 6.013], [4.251, 1.66, 5.884], [4.541, 9.789, 9.193], [1.108, 2.108, 10.009], [5.544, 8.038, 10.781], [6.706, 8.83, 6.343], [8.045, 3.649, 6.039], [4.211, 7.477, 11.699], [7.385, 10.035, 12.711], [3.29, 5.213, 6.001], [8.717, 10.404, 14.945], [0.545, 1.326, 12.451], [4.599, 6.823, 8.883], [5.238, 0.751, 9.46], [5.43, 4.43, 9.625], [6.523, 0.582, 10.421], [8.453, 8.164, 10.248], [1.117, 7.121, 7.052], [7.76, 0.684, 11.488], [1.428, 1.684, 5.458], [7.371, 4.934, 5.21], [9.78, 4.975, 8.304], [4.012, 2.106, 11.752], [6.162, 5.963, 5.699], [6.855, 2.518, 6.062], [9.676, 9.382, 6.606], [8.59, 4.231, 7.479], [10.389, 1.69, 6.026], [5.221, 8.296, 9.13], [3.717, 4.89, 7.531], [0.492, 8.458, 6.36], [7.227, 10.471, 14.351], [9.331, 5.216, 9.85], [5.457, 4.769, 11.234], [0.184, 7.128, 13.498], [3.634, 9.182, 23.818], [5.512, 7.018, 19.58], [8.742, 3.23, 18.531], [3.357, 5.907, 15.859], [1.885, 2.782, 23.387], [1.886, 8.031, 23.385], [10.482, 0.21, 14.002], [7.137, 6.742, 23.754], [3.519, 2.824, 19.615], [3.634, 5.367, 22.287], [5.385, 8.03, 23.386], [0.16, 5.611, 20.219], [3.045, 2.544, 15.515], [7.146, 5.629, 20.074], [9.014, 5.719, 18.138], [0.139, 0.117, 22.287], [1.714, 6.555, 13.436], [0.156, 8.134, 20.076], [0.133, 3.932, 23.811], [5.384, 9.497, 21.998], [1.884, 1.745, 19.674], [5.213, 1.613, 19.583], [8.871, 7.081, 19.656], [0.18, 9.558, 18.636], [7.245, 4.556, 17.964], [5.006, 0.518, 17.877], [0.136, 6.743, 23.754], [3.637, 1.492, 23.76], [1.886, 4.246, 21.996], [0.013, 4.394, 18.659], [3.707, 9.433, 18.22], [8.888, 9.501, 21.994], [1.888, 1.52, 21.806], [8.889, 6.772, 21.8], [8.885, 2.78, 23.38], [0.136, 9.184, 23.811], [9.018, 1.655, 19.69], [7.132, 3.93, 23.807], [5.382, 1.518, 21.8], [7.136, 1.491, 23.751], [1.412, 1.754, 16.276], [1.952, 6.963, 19.725], [5.385, 6.769, 21.802], [1.538, 10.439, 15.203], [5.384, 2.781, 23.381], [8.885, 4.249, 21.992], [8.891, 1.521, 21.798], [0.135, 5.366, 22.285], [1.888, 6.768, 21.802], [7.136, 0.114, 22.285], [0.181, 0.354, 20.206], [3.635, 3.933, 23.813], [5.398, 8.353, 17.945], [7.134, 5.366, 22.285], [3.635, 0.115, 22.291], [1.816, 8.421, 18.165], [7.133, 0.768, 19.958], [5.282, 5.188, 14.296], [3.627, 5.632, 20.034], [3.553, 0.3, 20.088], [1.888, 9.495, 21.994], [8.887, 8.033, 23.382], [9.216, 8.384, 17.967], [3.635, 6.741, 23.757], [0.136, 1.491, 23.757], [5.383, 4.247, 21.991], [1.79, 0.478, 17.999], [7.136, 9.182, 23.811], [9.296, 0.516, 18.082], [0.216, 2.889, 20.064], [5.875, 3.177, 18.553], [1.577, 5.757, 18.082], [5.33, 7.055, 15.324], [1.412, 3.087, 17.841], [7.338, 4.282, 16.061], [4.214, 5.808, 11.593], [3.122, 4.693, 13.853], [3.602, 8.846, 16.181], [6.281, 9.448, 15.232], [9.768, 6.322, 12.292], [7.239, 7.143, 14.041], [5.065, 3.377, 12.052], [5.609, 5.85, 17.843], [7.196, 3.611, 13.938], [7.206, 8.203, 19.718], [1.61, 7.372, 16.068], [7.281, 9.709, 17.685], [3.704, 8.113, 19.79], [6.446, 1.383, 14.543], [3.687, 4.393, 17.876], [7.581, 7.534, 12.15], [4.127, 0.924, 12.774], [4.186, 0.299, 14.936]]}, "structure_after_r2SCAN": {"cell_angstrom": [10.5, 10.5, 29.0], "elements": "O O O O O O O O O Si O O Si Si O Si Si Si O O O O O O O Si O O O O O Si O O O O O O O O O O Si Si Si O Si O O O Si O O O Si Si O O Si Si Si O Si O Si Si O O Si O Si Si O Hf O O Hf Hf Hf O O Hf Hf O O O O Hf O O O O Hf Hf Hf Hf Hf O O O O Hf Hf O O O Hf O Hf O O O Hf Hf O O Hf O O Hf O Hf O O O Hf Hf O O O O O O Hf O O O O O O O O O O Ce O O O Pm O O O O O O Pm O Pm Pm O O Pm Ce O Pm", "tags": "011011101101010001010010001001110010000111001101111111010001000001001111211122121221111211221111112221122222122211212222221212211111221222121111111111111111111111111", "positions_angstrom": [[2.528, 2.356, 7.725], [2.976, 8.044, 10.849], [9.111, 0.139, 10.613], [9.384, 2.866, 5.452], [2.638, 2.919, 12.013], [10.609, 2.068, 14.892], [7.979, 2.132, 12.043], [5.701, 1.542, 8.11], [4.167, 1.704, 10.187], [1.691, 7.689, 9.915], [9.777, 0.232, 5.722], [1.169, 6.239, 10.439], [1.121, 2.605, 8.499], [1.094, 2.558, 11.537], [4.651, 5.591, 5.182], [5.046, 5.304, 8.337], [5.757, 1.38, 6.497], [9.55, 9.333, 9.754], [10.267, 6.33, 7.538], [0.345, 3.996, 11.698], [6.161, 8.542, 7.84], [0.676, 4.146, 8.342], [10.332, 6.941, 14.954], [8.3, 8.687, 6.17], [2.06, 7.514, 8.323], [2.782, 2.344, 6.106], [4.572, 7.858, 13.168], [6.246, 7.569, 5.397], [6.214, 5.723, 7.305], [10.622, 8.744, 13.082], [0.583, 8.853, 10.059], [10.426, 5.425, 11.06], [2.756, 3.814, 5.418], [6.211, 10.37, 6.023], [6.903, 5.302, 11.73], [10.495, 1.789, 7.658], [9.468, 9.701, 8.176], [2.093, 6.323, 6.013], [4.251, 1.66, 5.884], [4.507, 9.786, 9.169], [1.191, 2.124, 9.998], [5.586, 8.041, 10.741], [6.706, 8.83, 6.343], [8.045, 3.649, 6.039], [4.263, 7.477, 11.659], [7.456, 10.08, 12.622], [3.29, 5.213, 6.001], [8.855, 10.45, 14.812], [0.543, 1.311, 12.32], [4.594, 6.82, 8.876], [5.23, 0.737, 9.443], [5.459, 4.415, 9.6], [6.538, 0.519, 10.355], [8.542, 8.141, 10.207], [1.117, 7.121, 7.052], [7.788, 0.713, 11.388], [1.428, 1.684, 5.458], [7.371, 4.934, 5.21], [9.78, 4.975, 8.304], [4.055, 2.099, 11.739], [6.162, 5.963, 5.699], [6.855, 2.518, 6.062], [9.676, 9.382, 6.606], [8.59, 4.231, 7.479], [10.389, 1.69, 6.026], [5.208, 8.301, 9.11], [3.717, 4.89, 7.531], [0.492, 8.458, 6.36], [7.361, 10.542, 14.242], [9.345, 5.217, 9.855], [5.507, 4.771, 11.193], [0.276, 7.155, 13.439], [3.774, 9.266, 23.438], [5.648, 7.1, 19.242], [8.856, 3.334, 18.21], [3.514, 5.896, 15.673], [2.025, 2.865, 23.007], [2.025, 8.114, 23.005], [10.635, 0.2, 13.879], [7.276, 6.825, 23.374], [3.671, 2.906, 19.305], [3.774, 5.45, 21.907], [5.525, 8.113, 23.006], [0.293, 5.703, 19.84], [3.269, 2.681, 15.177], [7.269, 5.72, 19.703], [9.142, 5.811, 17.786], [0.278, 0.201, 21.906], [1.783, 6.504, 13.384], [0.286, 8.234, 19.707], [0.272, 4.016, 23.431], [5.523, 9.581, 21.618], [2.021, 1.851, 19.321], [5.342, 1.707, 19.185], [8.998, 7.172, 19.289], [0.286, 9.65, 18.258], [7.387, 4.63, 17.588], [5.096, 0.609, 17.466], [0.276, 6.826, 23.374], [3.776, 1.576, 23.38], [2.025, 4.33, 21.616], [0.144, 4.488, 18.287], [3.827, 9.506, 17.917], [9.027, 9.584, 21.614], [2.027, 1.603, 21.426], [9.028, 6.855, 21.42], [9.025, 2.863, 23.0], [0.276, 9.268, 23.431], [9.156, 1.746, 19.318], [7.272, 4.014, 23.427], [5.521, 1.602, 21.42], [7.276, 1.574, 23.371], [1.643, 1.869, 15.972], [2.061, 7.067, 19.363], [5.525, 6.852, 21.422], [1.782, 10.537, 14.968], [5.523, 2.864, 23.001], [9.024, 4.333, 21.612], [9.03, 1.605, 21.418], [0.274, 5.449, 21.905], [2.027, 6.852, 21.422], [7.275, 0.198, 21.905], [0.324, 0.443, 19.826], [3.775, 4.017, 23.433], [5.541, 8.44, 17.647], [7.274, 5.45, 21.905], [3.775, 0.199, 21.911], [1.94, 8.525, 17.809], [7.255, 0.84, 19.531], [5.422, 5.199, 14.147], [3.772, 5.715, 19.651], [3.712, 0.377, 19.709], [2.028, 9.578, 21.614], [9.026, 8.116, 23.002], [9.285, 8.493, 17.656], [3.774, 6.825, 23.377], [0.275, 1.575, 23.377], [5.522, 4.331, 21.611], [1.948, 0.582, 17.664], [7.275, 9.266, 23.431], [9.411, 0.612, 17.73], [0.349, 2.986, 19.681], [5.958, 3.272, 18.132], [1.714, 5.869, 17.727], [5.441, 7.103, 15.231], [1.631, 3.22, 17.52], [7.601, 4.351, 15.724], [4.262, 5.806, 11.542], [3.294, 4.707, 13.734], [3.76, 8.853, 15.882], [6.418, 9.547, 15.144], [9.805, 6.322, 12.293], [7.349, 7.248, 13.953], [5.096, 3.391, 12.032], [5.739, 5.938, 17.466], [7.167, 3.614, 13.705], [7.328, 8.304, 19.41], [1.853, 7.365, 15.828], [7.401, 9.803, 17.481], [3.818, 8.191, 19.466], [6.57, 1.454, 14.419], [3.832, 4.505, 17.653], [7.648, 7.563, 12.072], [4.248, 0.893, 12.713], [4.402, 0.391, 14.86]]}, "notes_on_the_results": {"known_limit": "Where our DFT code holds a lanthanide's 4f shell in the core, it uses pslibrary's PAW files with an added f projector. That projector was set by agreement with VASP, so a repeat in VASP isn't wholly independent. "}, "run_times": ["melt and quench of 2 cells with the learned potential PET-MAD, 64 runs (165 atoms): 2,588 to 6,067 s each on 4 vCPUs (AMD EPYC, Intel Xeon).", "r²SCAN relaxation in our DFT code, 128 runs (165 atoms): 529 to 2,604 s each on 16 vCPUs (AMD EPYC, Intel Xeon).", "HSE06 single point in our DFT code, 4 runs (165 atoms): 817 to 1,322 s each on 16 vCPUs (AMD EPYC, Intel Xeon)."]}